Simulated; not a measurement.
{"property": "local vibrational modes of a defect", "host": "bulk 2H-WS₂", "formula": "WS2", "defect": "an interstitial H", "symbol": "H_i", "charge": "0", "space_group_of_the_host": "P6_3/mmc", "series": ["Local modes of an interstitial atom in bulk 2H-WS₂", "Local modes of H_i in bulk 2H-WS₂, by charge", "Local modes of H_i(0) across hosts"], "method": "Every value is calculated by DFT, and not measured, in the plane-wave PAW program VASP 6.6.1, and is in the meta-GGA r²SCAN unless it's under another method's name. The cell has 72 sites, on the measured lattice (Schutte et al., Journal of Solid State Chemistry, 1987, doi:10.1016/0022-4596(87)90057-0), with one mean-value k-point, a cutoff of 500 eV and the PAW files H_GW, S_GW and W_sv_GW. Each run began with a rough one in PBEsol. The form and spin that it starts from were the lowest at this charge in HSE06, in a search of many sites, shapes and spins in our DFT code, on an earlier build, in which this charge is stable for some Fermi levels. That leaves out states whose carrier spreads into the host's bands. Such a search misses a lower form in about 4% of cases. r²SCAN relaxed that start, and moved the light atom (H#1) by ±0.02 Å along three axes. The other force constants began as the perfect supercell's in r²SCAN, with guessed springs for new bonds. Those that a local mode needs were then calculated, by further moves along it, until at least 95% of it lay along calculated moves. That analysis is by our own code. To compare methods, the screened hybrid HSE06 and the GGAs PBEsol and RPBE were each set to relax the defect in that cell, and to move it there along the highest of those modes, up to three (only the highest of a degenerate set), allowing for a small change in their shape. All keep that one lattice. Each method's own would change its values. A stretch's anharmonic levels solve Schrödinger's equation on r²SCAN's curve along that mode alone. That leaves out its coupling to bends, rotation and the neighbours' own motion, which matters most for H between two atoms or in a strong hydrogen bond. There is no dispersion term, spin–orbit coupling, temperature or zero-point expansion of the lattice.", "lab_check": "For modes of H, r²SCAN passed a check against 43 measured lines, mostly stretches, in Si, Ge, III–V and II–VI compounds and oxides. Taking the anharmonic fundamental where one is given, it was 3.3% off on average and 12% at worst, and its changes between defects in one host were 15% off, with the right sign in all 61 that were over 3%. Ten of those stretches have only a harmonic value, which was 5% too high on average. With the same anharmonic shifts, HSE06 was about 4% off (mostly too high), PBEsol 6% (mostly too low) and RPBE 3%. Over both H and heavier atoms, 45 isotope shifts were 4.6% off. Most of the measured lines were read in abstracts, reviews and tables, and no mode in a gap of the host's bands was among them.", "known_error": "In 95 defects in oxides, nitrides and other crystals with wide gaps, a cell of about twice this size changed local modes by 0.5% on average and 2.6% at most, but for one that relaxed otherwise. A 2×2×2 k-mesh changed those of about 120 defects by 0.2% on average and 3% at most. Harder PAW files at 950 eV changed 115 defects' modes by 0.5% on average and 7% at most. Moving every atom changed three defects' by at most 0.2%. A mode near a band's edge can count as local in one cell and not in another, and one can be missed if it's weakly localised, above all in a gap, or if it lies mostly on a displaced neighbour. Under 1,000 cm⁻¹ HSE06's values, which come from its forces, are now and then rough. ", "definitions": "A local mode here lies outside the perfect crystal's phonon bands (over 1% above their top, or in a gap and 2.5% clear of them), and has at least 30% of its kinetic energy on the light atoms and their neighbours. The defect's other atoms may have modes of their own, which are given apart, and only where they were calculated and lie over 2% above the bands. The point group is that of the atoms within about 3 Å of the defect, to 0.05 Å. Modes that it makes degenerate are given as one, at their mean, since the cell's shape and its k-points can split them, and can lower the point group too. Wavenumbers are harmonic unless they're called anharmonic, and are for each element's commonest isotope. Whether a mode shows in infrared absorption or Raman scattering isn't calculated. A light atom's force constants and own wavenumbers are with every other atom held, along its three principal axes, and aren't lines of a spectrum. Its quartiles are those of the wavenumbers among which its kinetic energy along that axis is shared once all atoms move. Inside the host's bands these are rough, since they rest mostly on the perfect crystal's force constants, and are no sharp lines. A small v is a vacancy.", "structure_in_r²SCAN": {"shape": "One H lies between the sites, with 1 S at 1.43 Å.", "point_group": "Cs", "atoms_Å": {"H#1": "0.000 0.000 0.000", "S#2": "0.888 -0.509 -0.994", "W#3": "2.574 -1.483 -2.704"}, "largest_force_left_eV/Å": 0.006}, "electrons_in_r²SCAN": {"net_spin_μB": 1, "moments_in_the_atoms'_spheres_μB": {"H#1": 0.09, "S#2": 0.07, "W#3": 0.4}, "least_gap_within_one_spin_at_the_k_point_eV": 1.06, "energies_of_other_net_spins_above_it_unrelaxed_eV": {"3 μB": 1.57}}, "top_of_the_host's_phonon_bands_in_r²SCAN": "449 cm⁻¹, from the force constants of a perfect cell of 120 sites. Those lack the long-range field of the longest longitudinal optical waves, which may lie higher, or in a gap. Without that field a gap among the optical bands can also close, and a mode in it then isn't listed.", "local_modes": [{"r²SCAN_wavenumber_cm⁻¹": 1824, "degeneracy": 1, "lies": "306% above the host's phonon bands", "motion": "It mainly stretches S#2–H#1.", "shares_of_its_kinetic_energy": {"H#1": 0.98, "S#2": 0.02}, "moves_for_a_longest_of_1": {"H#1": "-0.61 0.35 0.71"}, "changes_of_bonds_with_those_moves": {"H#1–S#2": 1.03}, "direction_of_H#1's_move": "45° from the c axis", "isotopes_in_r²SCAN": [{"change": "D in place of H at H#1", "wavenumber_cm⁻¹": 1303, "shift_cm⁻¹": -520.3, "ratio_of_H's_to_D's": 1.399}, {"change": "³⁴S in place of ³²S at S#2", "wavenumber_cm⁻¹": 1823, "shift_cm⁻¹": -1.1}], "anharmonic_in_r²SCAN": {"fundamental_cm⁻¹": "not given, as the stretch pulls on the neighbours too hard for one coordinate to describe it, which makes its harmonic value rough too", "change_in_S#2–H#1_in_Å_and_energy_in_eV": ["-0.350 1.793", "-0.175 0.289", "0.000 0.000", "0.175 0.114", "0.350 0.282", "0.525 0.398", "0.700 0.460", "0.875 0.488"]}, "by_method_cm⁻¹": {"r²SCAN": 1824, "HSE06": 1965, "PBEsol": 1532, "RPBE": 1726}, "methods'_range_as_%_of_their_mean": 24.5}, {"r²SCAN_wavenumber_cm⁻¹": 661, "degeneracy": 1, "lies": "47% above the host's phonon bands", "motion": "H#1 moves across its bond to S#2: a bend, or wag.", "shares_of_its_kinetic_energy": {"H#1": 0.95, "S#2": 0.04}, "moves_for_a_longest_of_1": {"H#1": "-0.57 0.38 -0.73"}, "direction_of_H#1's_move": "43° from the c axis", "isotopes_in_r²SCAN": [{"change": "D in place of H at H#1", "wavenumber_cm⁻¹": 480, "shift_cm⁻¹": -180.1, "ratio_of_H's_to_D's": 1.375}, {"change": "³⁴S in place of ³²S at S#2", "wavenumber_cm⁻¹": 660, "shift_cm⁻¹": -0.8}], "by_method_cm⁻¹": {"r²SCAN": 661, "HSE06": 681, "PBEsol": 562, "RPBE": 607}, "methods'_range_as_%_of_their_mean": 18.9}, {"r²SCAN_wavenumber_cm⁻¹": 570, "degeneracy": 1, "lies": "27% above the host's phonon bands", "motion": "H#1 moves across its bond to S#2: a bend, or wag.", "shares_of_its_kinetic_energy": {"H#1": 0.97}, "moves_for_a_longest_of_1": {"H#1": "-0.53 -0.85 -0.03"}, "direction_of_H#1's_move": "88° from the c axis", "isotopes_in_r²SCAN": [{"change": "D in place of H at H#1", "no_value": "It then mixes with other modes, or no longer counts as local."}], "by_method_cm⁻¹": {"r²SCAN": 570, "HSE06": 600, "PBEsol": 481, "RPBE": 519}, "methods'_range_as_%_of_their_mean": 22.0}, {"r²SCAN_wavenumber_cm⁻¹": 240, "degeneracy": 1, "lies": "in the gap between the host's phonon bands, from 190 to 299 cm⁻¹", "motion": "It's mostly a motion of other atoms, with under a tenth of its kinetic energy on H#1.", "shares_of_its_kinetic_energy": {"S#2": 0.77, "H#1": 0.06}, "moves_for_a_longest_of_1": {"H#1": "0.85 -0.47 0.23", "S#2": "0.48 -0.28 -0.37"}, "changes_of_bonds_with_those_moves": {"H#1–S#2": 0.12}, "isotopes_in_r²SCAN": [{"change": "D in place of H at H#1", "wavenumber_cm⁻¹": 233, "shift_cm⁻¹": -7.0, "ratio_of_H's_to_D's": 1.03}, {"change": "³⁴S in place of ³²S at S#2", "wavenumber_cm⁻¹": 234, "shift_cm⁻¹": -5.6}]}], "light_atoms_in_r²SCAN": [{"atom": "H#1", "neighbours_Å": {"S#2": 1.427}, "principal_axes": [{"axis": "-0.61 0.35 0.71", "force_constant_eV/Å²": 12.1, "own_wavenumber_cm⁻¹": 1805, "quartiles_cm⁻¹": [1820, 1820, 1820]}, {"axis": "0.58 -0.40 0.70", "force_constant_eV/Å²": 1.55, "own_wavenumber_cm⁻¹": 647, "quartiles_cm⁻¹": [660, 660, 660]}, {"axis": "-0.53 -0.84 -0.04", "force_constant_eV/Å²": 1.18, "own_wavenumber_cm⁻¹": 565, "quartiles_cm⁻¹": [570, 570, 570]}], "harmonic_zero_point_energy_saved_by_D_meV": 54}], "bonds_by_method_Å": {"H#1–S#2": {"r²SCAN": 1.427, "HSE06": 1.411, "PBEsol": 1.478, "RPBE": 1.444}}, "host_crystal": {"primitive_cell_Å": ["3.1530 0.0000 0.0000", "-1.5765 2.7306 0.0000", "0.0000 0.0000 12.3230"], "supercell_matrices": {"72 sites": [[-2, 2, 0], [-4, -2, 0], [1, 0, 1]]}}, "run_times": ["r²SCAN relaxation, force constants and local modes, in VASP, in the small cell (73 atoms): 2,998 s on 16 vCPUs (Intel Xeon).", "HSE06 relaxation and displacements, in VASP, in the small cell (73 atoms): 14,350 s on 32 vCPUs (Intel Xeon).", "PBEsol relaxation and displacements, in VASP, in the small cell (73 atoms): 1,291 s on 16 vCPUs (AMD EPYC).", "RPBE relaxation and displacements, in VASP, in the small cell (73 atoms): 928 s on 16 vCPUs (Intel Xeon).", "r²SCAN single point at another spin, in VASP, in the small cell (73 atoms): 369 s on 16 vCPUs (AMD EPYC)."]}